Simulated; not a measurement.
{"step": "SiBr3Cl* → SiBr3* + Cl*", "face": "TiSi(210)", "about": "Part of a network of reactions for the thermal atomic layer deposition of TiSi on itself. The slab was cut from the crystal at rev-vdW-DF2's lattice (a = 6.520, b = 3.632, c = 4.994 Å), and is 8.2 Å thick, with its lowest 56% of atoms held and Si outermost. In rev-vdW-DF2 it had the lowest surface energy of 38 endings of 9 low-index faces that aren't polar, each in its smallest cell, at chemical potentials midway between those of the film's equilibria with its two neighbouring solids. In rev-vdW-DF2's tests of this slab with Cl, CO and an adatom, a finer k-mesh than the energies' moved an energy of adsorption by up to 0.005 eV (0.3%), a wider cell (where the site was the same) by 0.006 eV (0.4%), and more held layers by 0.03 eV (1.6%), where the percentages are of those energies' mean size.", "method": "Plane-wave PAW DFT in our DFT code. rev-vdW-DF2 made the structures and vibrations, from starts that learned potentials proposed, and r²SCAN+rVV10, optB88-vdW and RPBE are single points on those structures. optB88-vdW is close kin to rev-vdW-DF2, so their agreement shows little, and RPBE has no dispersion, so it binds large fragments too weakly. A star marks what is adsorbed. Each fragment is alone in its cell on a clean face, where a film that grows is crowded and rough. Energies are electronic, with no zero-point energy unless they say so. The slab is Ti32Si32, with its lowest 36 atoms held, in a cell of 0.97 nm² by 27.5 Å, with a dipole correction. Its k-mesh is 2×2 shifted for structures and 3×3 shifted for energies, which are extrapolated from a Gaussian smearing of 0.2 eV. Each energy had a search for lower electronic states. rev-vdW-DF2's also tested for a magnet, and the other methods have spin only where it found one. Wavenumbers are with the slab held still, so by the reduced mass the stretch of a bond to one of its atoms is too low, by up to about half where that atom is much the lighter. Reactants and products are each at their lowest found, and apart, from runs that aren't among those timed here. For a metal complex that any cycle doses, a whole silane, H2, O2, O3 and N2O, that is only among the forms in which it lands from the gas. Free molecules and solids were relaxed in rev-vdW-DF2 too, in cells and meshes of their own, and each method has one cutoff for them and the slab. Atoms count as bonded within 1.22 times the sum of their covalent radii plus 0.1 Å, and hollows of different stacking aren't told apart.", "search": "The learned potential PET-MAD began 36 scans and 80 guesses with the bonds half made, and refined the lowest. Another learned potential climbed from 32 copies of the lowest tops. DFT tried 2 of the lowest paths, and a lower one may exist. Moves between sites and conformers are taken to be faster than the step. One calculator jumped between all these structures, which is the likely cause of any warning on its trajectory's energy.", "known_errors": ["Against 15 barriers of small molecules on Ru, Rh, Ir and NiAl, derived from measurements (three are those of functionals that match molecular beams, one of them RPBE), the mean absolute error was 0.41 eV (46% of the mean size) in rev-vdW-DF2, 0.50 (55%) in r²SCAN+rVV10, 0.35 (39%) in optB88-vdW and 0.16 (18%) in RPBE. On average rev-vdW-DF2 put the 7 from the gas 0.56 eV (77%) too low, the 5 splittings on the surface 0.29 eV (31%) too low and the 3 recombinations 0.28 eV (22%) too high. In rev-vdW-DF2, 29 differences between them of over 0.2 eV (0.87 on average) were 58% off, and 86% had the right sign. So rev-vdW-DF2 missed our pass mark (0.2 eV and 25%, with differences under 50% off and 85% right in sign). RPBE met it. Trends between faces are barely tested. No measured case had a halogen, a precursor or a large ligand, or was on Mo or a silicide.", "A random 162 steps were searched again on PET-MAD alone, about three times as hard and from another seed. In rev-vdW-DF2 its top was over 0.1 eV lower (about 14% of a typical barrier) in 24, and that much higher in 11. Only 10 of the lower ones were converged saddles that lead to the products, and those were at most 0.5 eV lower.", "As a test of the program alone, VASP made r²SCAN+rVV10 single points on the same structures for 1099 steps of smaller fragments without spin. Its barriers differed from our DFT code's by a mean 0.004 eV (0.6% of their mean size), and by at most 0.03."], "outcome": "On the lowest proposed path DFT couldn't converge this step's saddle, so the barrier is only an estimate, which may be too high or too low. The top is no stationary point: DFT relaxed it with its reacting coordinates held where PET-MAD's path was highest, and with springs on any other bond within the adsorbate that was about to part. Its distances from the slab were held too, as a first relaxation slid away from that point or was otherwise unsound. ", "reaction_energy_eV": {"rev-vdW-DF2": -1.92, "r²SCAN+rVV10": -1.78, "optB88-vdW": -1.91, "RPBE": -1.46, "range": "0.46 eV, 26% of their mean size (0.14 eV without RPBE)", "signs": "agree"}, "in_rev-vdW-DF2": {"apart": {"SiBr3Cl*": "Br to 1 Ti", "SiBr3*": "Br to 1 Ti (×2); Si to 1 Ti", "Cl*": "Cl to 1 Ti"}, "at_the_top": {"bonds_to_the_slab_Å": {"Br5–Ti(s)": [2.68]}, "own_bonds_Å": {"Cl1–Si2": 2.1, "Si2–Br3": 2.21, "Si2–Br4": 2.22, "Si2–Br5": 2.29}, "bader_charge_e": -0.19, "bader_charges_e": {"Cl1": -0.75, "Si2": 2.42, "Br3": -0.62, "Br4": -0.62, "Br5": -0.61}, "work_function_eV": {"clean": 4.59, "with_it": 4.2}, "d_band_centre_of_the_bonded_atoms_when_clean_eV": 0.99, "largest_move_of_a_slab_atom_Å": 0.07, "wavenumbers_cm-1": "14 23 26 43 45 62 90 117 133 140 154 219 419 458 479", "structure_Å": "Cl1 0.00 0.00 2.20; Si2 0.33 -1.80 3.23; Br3 -0.45 -1.52 5.28; Br4 2.48 -2.32 3.41; Br5 -1.00 -3.43 2.33; Ti(s) -0.84 -3.29 -0.34"}}, "notes": ["SiBr3Cl* is taken as it lands from the gas, with no full bond from its Si to the slab. A form with one may be much lower, and may be the one in which it lands on another face.", "In RPBE the reactant lies above the free molecule at this structure, so that method's rates here mean little."], "run_times": ["a search for a fragment's poses with the learned potential PET-MAD (69 atoms): 404 s on 16 vCPUs (Intel Xeon).", "a search for a step's saddles with the learned potential PET-MAD (69 atoms): 1,684 s on 16 vCPUs (Intel Xeon).", "rev-vdW-DF2 search for a saddle and its ends in our DFT code, with the learned potential PET-MAD choosing the steps, 2 runs (69 atoms): 387 to 2,994 s each on 16 vCPUs (AMD EPYC).", "rev-vdW-DF2 relaxation of a slab in our DFT code (64 atoms): 52 s on 16 vCPUs (Intel Xeon).", "rev-vdW-DF2 single point on a slab in our DFT code, with a search for lower electronic states, 3 runs (64 to 69 atoms): 33 to 383 s each on 16 vCPUs (AMD EPYC, Intel Xeon).", "r²SCAN+rVV10 single point on a slab in our DFT code, with a search for lower electronic states, 2 runs (64 to 69 atoms): 89 to 202 s each on 16 vCPUs (AMD EPYC, Intel Xeon).", "optB88-vdW single point on a slab in our DFT code, with a search for lower electronic states, 2 runs (64 to 69 atoms): 40 to 43 s each on 16 vCPUs (AMD EPYC, Intel Xeon).", "RPBE single point on a slab in our DFT code, with a search for lower electronic states, 2 runs (64 to 69 atoms): 33 to 69 s each on 16 vCPUs (AMD EPYC, Intel Xeon).", "searches for saddles and their ends with a learned potential, and not DFT (69 atoms): 17 s on one shared H100.", "rev-vdW-DF2 relaxation of a held top in our DFT code, with the learned potential PET-MAD choosing the steps (69 atoms): 52 s on 16 vCPUs (Intel Xeon).", "rev-vdW-DF2 force constants of an adsorbate by finite differences in our DFT code (69 atoms): 256 s on 16 vCPUs (AMD EPYC)."]}